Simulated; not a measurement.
{"property": "migration barrier of a dopant or an impurity", "host": "GeO2", "host_structure": "rutile", "guest": "Ga", "defect": "interstitial Ga", "charge": 3, "unpaired_electrons": 0, "choice_of_charge": "A rough first look in r²SCAN tried the charges +3 and +1. This one was taken as the lowest of those over part of the gap. It needn't be the stable one at a given Fermi level.", "definition": "The highest point of the lowest path that was found on which the guest can travel without end in at least one direction, counted from the defect's lowest form (a form is a relaxed local minimum), at a fixed charge and spin. As for diffusion in equilibrium, the path needn't pass through that form, though a guest that starts there has to get out of it first. The guest may take a host atom's site while that atom stays beside it (within 3.3 Å for the lowest form, unless the path has a lower one, and about 4.7 Å on the way, or 0.3 Å more in the larger cell). It leaves out the energy to form the defect, and any trapping at others.", "method": "Plane-wave PAW DFT in our DFT code, on the host's r²SCAN lattice, with the supercell fixed and all atoms free. Forms were relaxed from many starts and joined by climbing-image elastic bands, in r²SCAN at 420 eV, in 96 sites with one mean-value k-point. The search then went on from its low forms and hops in 288 sites with one mean-value k-point. In all it took 70 relaxations and 49 bands in r²SCAN. r²SCAN's barrier is from single points on the deciding structures, at 520 eV with 2×2×2 k-points. HSE06's adds to each of those the change from r²SCAN to HSE06 in the 96-site cell, where both relaxed the forms and the bands. HSE06 had no search of its own. The barrier has no spin polarisation. Single points at 420 eV, with the searches' k-points, then tested the lowest form and the highest saddle against r²SCAN's triplet and, if that lay under 2.5 eV above, against a start with opposite spins. Warnings about magnetism can come from those. A charged cell has a uniform background, and no correction, which would nearly cancel in a barrier. There is no zero-point, thermal, spin–orbit or added dispersion term.", "known_errors": "Against measured barriers of interstitials, r²SCAN missed 13 in covalent semiconductors, mostly silicon, by 0.11 eV on average (at worst 0.75 too low); 5 of H, Li and He in TiO₂, SnO₂ and In₂O₃ by 0.42 eV on average (at worst 1.15 too low); and 10 loosely measured ones, most in nitrides, by 0.43 eV on average (at worst 1.15 too low). HSE06 did about as well. None was of a halogen or in HfO₂, ZrO₂ or Al₂O₃, and a measured barrier can include trapping or be along a harder direction. The search can miss a lower form or path. A second one, with other random starts and twice the effort, moved 3 of 97 barriers by over 0.1 eV. VASP, on the same structures, came within 0.02 eV of 18 r²SCAN barriers of closed-shell defects in hosts with a gap, on average, and 0.11 at worst.", "migration_barrier_eV": {"r2SCAN": 0.38, "HSE06": 0.42}, "r2SCAN_barrier_is_for_travel": "along [0 0 1]", "directions": {"about": "These are r²SCAN's as relaxed, and those by extent count from form A. Directions and planes are in the conventional cell, and stand for their equivalents, which together may span more dimensions than one path does. All but the lowest had a lighter search, and so are upper bounds.", "r2SCAN_barriers_by_extent_of_travel_eV": {"along [0 0 1]": 0.38, "in all three dimensions": 2.36}}, "path": {"about": "Structures and energies here are r²SCAN's as relaxed, before the final single points, and energies count from form A. A letter stands for all of a form's copies by symmetry, and a hop may be taken either way. Up to five of the lowest forms are listed, with those on the path. Other atoms than those named may lie well off their sites.", "forms": {"A": {"r2SCAN_energy_eV": 0.0, "is": "Ga between the sites, with a displaced Ge atom 3.1 Å from it. Nearest to the guest are 4 O at 1.76 to 1.89 Å."}, "B": {"r2SCAN_energy_eV": 0.07, "is": "Ga between the sites. Nearest to the guest are 6 O at 1.81 to 2.00 Å."}, "C": {"r2SCAN_energy_eV": 0.35, "is": "Ga 0.6 Å from a site of Ge, with a displaced Ge atom 2.7 Å from it. Nearest to the guest are 3 O at 1.77 to 1.80 Å and 2 O at 2.21 Å."}, "D": {"r2SCAN_energy_eV": 0.67, "is": "Ga 0.3 Å from a site of Ge, with a displaced Ge atom 2.9 Å from it. Nearest to the guest are 5 O at 1.84 to 2.04 Å and 1 O at 2.26 Å."}}, "hops": [{"hop": 1, "between": ["B", "B"], "largest_moves": "Ga by 1.4 Å", "r2SCAN_energies_along_it_eV": [0.07, 0.23, 0.38, 0.23, 0.07], "is_the_highest": true}], "a_sequence_of_hops_that_repeats": [1], "at_the_highest_saddle": "Nearest to the guest are 4 O at 1.82 Å.", "r2SCAN_top_of_the_lowest_path_found_that_passes_through_A_as_relaxed_eV": 0.6}, "r2SCAN_as_relaxed_by_sites_in_the_supercell_eV": {"96": 0.3, "288": 0.38, "96, for the larger cell's form and saddle": 0.21}, "structures": {"about": "The cells are the host's r²SCAN ones. The atoms are those within 4.5 Å of the guest, in Å from it, as r²SCAN relaxed them. The saddle needn't lie beside the lowest form.", "space_group": "P4_2/mnm (136)", "conventional_cell_ang": [[4.41, 0.0, 0.0], [0.0, 4.41, 0.0], [0.0, 0.0, 2.87]], "supercell_ang": [[8.821, 8.821, 8.609], [8.821, -8.821, -8.609], [-8.821, 8.821, -8.609]], "lowest_form": ["Ga 0.00 0.00 0.00", "O -0.20 -1.75 0.00", "O -0.64 0.78 1.51", "O -0.64 0.78 -1.51", "O 1.46 1.19 0.00", "O 1.96 -0.99 -1.39", "O 1.96 -0.99 1.39", "Ge 0.68 2.21 1.50", "Ge 0.68 2.21 -1.50", "O -0.18 2.96 0.00", "Ge 0.70 -2.52 1.45", "Ge 0.70 -2.52 -1.45", "Ge 2.99 -0.22 0.00", "O -2.45 -1.07 -1.46", "O -2.45 -1.07 1.46", "Ge -3.10 -0.35 0.00", "O -2.87 1.34 0.00", "O -0.20 -1.54 2.82", "O -0.20 -1.54 -2.82", "Ge -1.51 -0.14 2.86", "Ge -1.51 -0.14 -2.86", "O 1.54 1.24 2.87", "O 1.54 1.24 -2.87", "O 1.58 -3.30 0.00", "O 3.72 0.70 1.42", "O 3.72 0.70 -1.42", "Ge 2.86 -0.15 2.86", "Ge 2.85 -0.15 -2.86", "O -0.67 -3.79 1.44", "O -0.67 -3.79 -1.44", "O -0.18 2.97 2.91", "O -0.18 2.97 -2.91", "O -2.88 1.21 2.83", "O -2.88 1.21 -2.83", "O 2.05 3.43 1.43", "O 2.05 3.43 -1.43", "O -2.89 -3.28 0.00", "O -0.67 0.70 4.29", "O -0.67 0.70 -4.29", "O -2.39 3.44 1.43", "O -2.39 3.44 -1.44"], "highest_saddle": ["Ga 0.00 0.00 0.00", "O 1.46 -0.86 0.67", "O -1.46 0.86 0.67", "O 0.86 1.46 -0.67", "O -0.86 -1.46 -0.67", "O 0.81 1.36 2.04", "O -0.81 -1.36 2.04", "O 1.36 -0.81 -2.04", "O -1.36 0.81 -2.04", "Ge 0.05 2.56 0.75", "Ge -2.56 0.05 -0.75", "Ge 2.56 -0.05 -0.75", "Ge -0.05 -2.56 0.75", "Ge 2.29 0.02 2.16", "Ge -2.29 -0.02 2.16", "Ge -0.02 2.29 -2.16", "Ge 0.02 -2.29 -2.16", "O -0.88 3.12 -0.71", "O 3.12 0.88 0.71", "O -3.12 -0.88 0.71", "O 0.88 -3.12 -0.71", "O 1.35 -0.83 3.53", "O -1.35 0.83 3.53", "O -0.83 -1.35 -3.53", "O 0.83 1.35 -3.54", "O -0.88 3.11 2.17", "O 0.88 -3.11 2.17", "O 3.11 0.88 -2.17", "O -3.11 -0.88 -2.17", "O 1.43 3.66 0.72", "O 3.66 -1.43 -0.72", "O -3.66 1.43 -0.72", "O -1.43 -3.66 0.72", "Ge 0.00 2.19 3.57", "Ge 0.00 -2.19 3.57", "Ge -2.19 0.00 -3.57", "Ge 2.19 0.00 -3.57", "O 1.36 3.57 -2.13", "O -3.57 1.36 2.13", "O 3.57 -1.36 2.13", "O -1.36 -3.57 -2.13"]}, "warnings_in_any_run_including_those_set_aside": {"cutoff_below_recommended": "The cutoff of 420 eV is below the recommended 500 eV.", "neb_end_point": "The last end point is at least 0.182 eV higher than another geometry on the same side of the energy maximum, so the barrier from this end point is underestimated.", "lost_moment": "An atom or the cell lost its initial magnetic moment."}, "run_times": ["a first look at one charge, with several r²SCAN relaxations side by side, in our DFT code (97 atoms): 196 s on 16 vCPUs (AMD EPYC).", "a stretch of the search, which is many r²SCAN relaxations and elastic bands, in our DFT code, 2 runs (97 to 289 atoms): 3,609 to 4,879 s each on 16 vCPUs (AMD EPYC).", "r²SCAN single point, in our DFT code, 2 runs (97 atoms): 17 to 25 s each on 16 vCPUs (AMD EPYC).", "r²SCAN single point, at the higher cutoff and on the finer mesh, in our DFT code, 3 runs (289 atoms): 318 to 359 s each on 16 vCPUs (AMD EPYC).", "relaxations in r²SCAN and then in HSE06, in our DFT code, 2 runs (97 atoms): 69 to 73 s each on 16 vCPUs (AMD EPYC).", "elastic bands in r²SCAN and then in HSE06, with their ends' relaxations, in our DFT code (97 atoms): 269 s on 16 vCPUs (AMD EPYC).", "HSE06 single point, in our DFT code (97 atoms): 45 s on 16 vCPUs (AMD EPYC).", "r²SCAN single points that test a closed shell against spin-polarised states, in our DFT code, 3 runs (97 to 289 atoms): 51 to 369 s each on 16 vCPUs (AMD EPYC)."]}